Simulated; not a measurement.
{"material": "rutile TiO₂ with 2 In for Ti and 2 Ta for Ti in 8 formula units, in the lowest arrangement found, stress-free", "wanted": "its permittivity, soft modes and gap, as a capacitor's dielectric", "series": ["rutile TiO₂ with 2 M for Ti and 2 Ta for Ti in 8 formula units, in the lowest arrangement found, stress-free: M changes", "rutile TiO₂ with 2 In for Ti in 8 formula units, made neutral, in the lowest arrangement found, stress-free: what makes it neutral changes", "rutile TiO₂ with 2 In for Ti and 2 M for Ti in 8 formula units, in the lowest arrangement found, stress-free: M changes", "rutile TiO₂ with n times 1 In for Ti and 1 Ta for Ti, in the lowest arrangement found, stress-free: the share changes"], "method": "Plane-wave PAW DFT in VASP 6.6.1 (a patched build, r10), at 0 K and without spin, in a neutral periodic cell, Ti₄In₂Ta₂O₁₆. It has a cutoff of 600 eV, mostly the GW potentials, a correction for Pulay stress, and 16 k-points, moved a quarter of a step off Γ. The learned potential PET-MAD relaxed all 30 distinct arrangements of the added and missing atoms. It then searched for distortions from 204 shaken starts, and PBEsol relaxed its lowest 6 minima and went on from the lowest. The arrangements had two searches, of which the second and longer favoured symmetric ones, and replaced the first only if PBEsol put it 3 meV per formula unit lower. As the cell repeats, its added Ta and In atoms form endless sheets of sites under 4.7 Å apart. Each functional relaxed the atoms and the lattice itself, and went on downhill wherever a vibration at Γ was unstable, alone or with a strain, whose stiffness was taken from the learned potential. So only distortions with this cell's period were tried. Force constants are by central differences: along all 69 directions in PBEsol, and along the soft and polar ones (10 in r²SCAN+rVV10 and 13 in the LDA) in the others, with PBEsol's between the rest. Optical permittivities and Born charges are by perturbation theory, which VASP doesn't have for meta-GGAs. So each permittivity that is labelled r²SCAN+rVV10 has that functional's structure and forces, but PBEsol's optical part and Born charges on that structure. For fields of 1 MV/cm, the atoms are relaxed at fixed strain under the field's forces on their zero-field Born charges, with the symmetry that the field leaves. Gaps are on a finer mesh through Γ. A hybrid's is for the r²SCAN+rVV10 structure, as PBEsol's gap there plus the hybrid's change from it on a coarse mesh. The dielectric-dependent hybrid is PBE0 with its share of exact exchange set to 1 over PBEsol's mean optical permittivity there.", "definitions": "Permittivities are relative and at fixed strain, for one domain with classical ions at 0 K, and have no part from moving walls, hopping defects or carriers. a, b and c are the conventional axes of the ideal rutile structure, as this cell deforms them. Where it shears them, values along a, b and c are along the three perpendicular directions that lie nearest to them. A mean is a third of the trace. A numerical range is for every force constant being 0.1 eV/Å² stiffer or softer, and a permittivity is given as over a value where a direction that carries a dipole is too flat to resolve. The permittivity between two fields is the change in electric displacement over the change in field, each applied to the relaxed cell. An axis's soft mode is the lowest transverse vibration that gives at least a tenth of the ions' permittivity along it, or else the one that gives most. Where several give about a tenth, a slight change in the forces can change which that is. A negative frequency is an imaginary one. A polar distortion is one that allows a polarisation which the ions on their ideal sites wouldn't, and may be only a dopant's off-centring. Shifts are from the nearest ideal sites, less the anions' mean shift. Their polarisation has no part from the electrons, and includes that of the atoms that move around a dopant or vacancy, which isn't ferroelectricity. Space groups hold within 0.012 Å, and coordinations are Hoppe's effective ones. A cell's framework is the bonds of the cations on Ti's sites, up to 1.3 times each one's mean length. The cell counts as its phase while it keeps most of the ideal framework's bonds, gains few others, and keeps roughly its shape, so it may be tilted, distorted, or rebuilt around a dopant.", "known_errors": ["Against measurements, where the first method is judged by marks that were set beforehand. In these checks alone, a cell with any polar distortion counts as having a 1/ε of 0, since none of the measured crystals is ferroelectric.", "1/ε of rutile, anatase, SnO₂ and GeO₂ at room temperature, in r²SCAN+rVV10, PBEsol and the LDA: 7 values are off by a mean 27%, 31% and 21%, or with signs −23%, −31% and −19% (mark 20%). That misses.", "1/ε of rutile, titanates and BaZrO₃ under 50 K, in r²SCAN+rVV10, PBEsol and the LDA: 6 values are off by a mean 32%, 49% and 31%, or with signs −27%, −49% and −2.7% (mark 20%). That misses.", "1/ε between undoped oxides or their axes, in r²SCAN+rVV10, PBEsol and the LDA: 20 changes are off by 23%, 24% and 26% of their mean size (mark 50%); the sign is right in 20, 20 and 20 of 20 (mark 80%). That passes. Scored again afterwards, with each polar cell's own permittivity: 20 changes are off by 24%, 26% and 26% of their mean size; the sign is right in 20, 19 and 20 of 20.", "1/ε with doping or alloying, in rutile, perovskites and MgO, where Al in rutile has only a sign, in r²SCAN+rVV10, PBEsol and the LDA: 7 changes are off by 132%, 122% and 136% of their mean size (mark 50%); the sign is right in 8, 5 and 7 of 10 (mark 80%). That misses. Scored again afterwards, with each polar cell's own permittivity: 7 changes are off by 62%, 72% and 63% of their mean size; the sign is right in 8, 6 and 7 of 10.", "SrTiO₃'s permittivity between ±1 MV/cm at room temperature, from a fit that is probably extrapolated, and which of two directions in rutile a field lowers more, in r²SCAN+rVV10, PBEsol and the LDA: 1 value is off by 39%, 54% and 17%, or with signs 39%, 54% and 17% (mark 30%); the sign is right in 1, 1 and 1 of 1 (mark 100%). That misses.", "Undoped oxides' soft modes at room temperature, in r²SCAN+rVV10, PBEsol and the LDA: 11 values are off by a mean 17%, 27% and 15%, or with signs −14%, −27% and −9% (mark 15%). That misses.", "Undoped oxides' lattice constants at room temperature, in r²SCAN+rVV10, PBEsol and the LDA: 12 values are off by a mean 0.2%, 0.3% and 1.2%, or with signs −0.2%, −0.3% and −1.2% (mark 0.5%). That passes.", "Undoped oxides' optical permittivity, which for the first method is PBEsol's on its structure, in r²SCAN+rVV10, PBEsol and the LDA: 7 values are off by a mean 15%, 16% and 15%, or with signs 15%, 16% and 15% (mark 10%). That misses.", "Undoped oxides' gaps, mostly optical ones, in HSE06, the dielectric-dependent hybrid, r²SCAN+rVV10, PBEsol and the LDA: 18 values are off by a mean 8%, 6%, 29%, 42% and 40%, or with signs −2.6%, 3.0%, −29%, −42% and −40% (mark 10%); 11 changes are off by 38%, 20%, 38%, 48% and 43% of their mean size (mark 50%); the sign is right in 10, 11, 10, 9 and 10 of 11 (mark 80%). That passes.", "Undoped rutile TiO₂ is much too soft here. Its permittivity in r²SCAN+rVV10 is about 270 along a and 440 along c, against a measured 90 and 167 at room temperature, and 115 and 251 at 4 K (Samara and Peercy). So it probably turns polar too readily with strain or dopants. In PBEsol even the stress-free crystal distorts, by its vibration at (½, ½, ¼), which the real one doesn't.", "A ferroelectric cell's permittivity is that of one frozen domain. So a dopant or strain that makes it more polar can lower it here, and yet raise it at room temperature, by bringing the Curie point nearer. No such permittivity has a check against measurements.", "A finer k-mesh moved a soft mode's force constant by up to 0.1 eV/Å² in rutile, anatase and SrTiO₃, which is about 3% of a permittivity of 100, and 30% of one of 1,000. Equivalent axes can differ by as much. Four cases were repeated whole on finer meshes, which moved their gaps by under 1%.", "In the first 63 repeats in Quantum ESPRESSO, with other potentials, PBEsol's 1/ε differed by a median 3%. Soft crystals differed more: KTaO₃'s permittivity was about 330 here and 2,500 there, and BaO's 109 and 75.", "A doped cell is one arrangement, and not an average over them. So the arrangement, and the cell's shape, can decide the sign of a change, and of a trend with the share.", "The learned potential slightly favours polar forms. Of the first 135 cells that were searched again from another seed, two ended lower, by 1 and 4 meV per formula unit. "], "static_permittivity_along_a_b_c": {"r²SCAN+rVV10": [107, 107, 90.8], "PBEsol": [98.4, 98.4, 96.7], "LDA": [96.3, 96.3, 82.9]}, "mean_static_permittivity": {"r²SCAN+rVV10": 102, "PBEsol": 97.8, "LDA": 91.8}, "principal_static_permittivities": {"r²SCAN+rVV10": [28.4, 90.8, 186], "PBEsol": [24.6, 96.7, 172], "LDA": [31.6, 82.9, 161]}, "optical_permittivity_along_a_b_c": {"PBEsol on the r²SCAN+rVV10 structure": [6.0, 6.0, 6.69], "PBEsol": [5.89, 5.89, 6.64], "LDA": [6.07, 6.07, 6.71]}, "along b (the most polarisable axis in PBEsol)": {"static_permittivity's_numerical_range": {"r²SCAN+rVV10": [102, 113], "PBEsol": [93.8, 103], "LDA": [92.4, 101]}, "permittivity_between_fields_of_±1_MV_per_cm": {"r²SCAN+rVV10": 96.4, "PBEsol": 89.3, "LDA": 90.1}, "polarisation_gained_in_each_field_uC_per_cm2": {"r²SCAN+rVV10": [8.45, 8.45], "PBEsol": [7.82, 7.82], "LDA": [7.89, 7.89]}, "energy_stored_in_each_field_J_per_cm3": {"r²SCAN+rVV10": [3.99, 3.99], "PBEsol": [3.69, 3.69], "LDA": [3.81, 3.81]}}, "soft_mode_along_a_b_c_per_cm": {"r²SCAN+rVV10": [98, 98, 62], "PBEsol": [97, 97, 61], "LDA": [101, 101, 56]}, "its_share_of_the_ions'_permittivity": {"r²SCAN+rVV10": [0.56, 0.56, 0.13], "PBEsol": [0.51, 0.51, 0.11], "LDA": [0.44, 0.44, 0.11]}, "the_cell's_lowest_and_highest_optical_vibration_per_cm": {"PBEsol": [61, 818]}, "gap_eV": {"r²SCAN+rVV10": 2.64, "PBEsol": 2.23, "LDA": 2.13, "HSE06": 3.86, "dielectric-dependent hybrid": 3.74}, "dielectric-dependent_hybrid's_share_of_exact_exchange": 0.161, "space_group": {"r²SCAN+rVV10": "Ima2, whose arrangement is itself polar", "PBEsol": "Ima2, whose arrangement is itself polar", "LDA": "Ima2, whose arrangement is itself polar"}, "a_b_c_A": {"r²SCAN+rVV10": [4.703, 4.703, 3.071], "PBEsol": [4.724, 4.724, 3.062], "LDA": [4.672, 4.672, 3.041]}, "angles_deg": {"r²SCAN+rVV10": [90.0, 90.0, 88.5], "PBEsol": [90.0, 90.0, 88.1], "LDA": [90.0, 90.0, 88.7]}, "volume_per_formula_unit_A3": {"r²SCAN+rVV10": 33.95, "PBEsol": 34.15, "LDA": 33.18}, "mean_polar_shift_of_Ti_along_a_b_c_A": {"r²SCAN+rVV10": [0.0, 0.0, 0.057], "PBEsol": [0.0, 0.0, 0.055], "LDA": [0.0, 0.0, 0.056]}, "polarisation_of_the_ions'_shifts_by_formal_charges_uC_per_cm2": {"r²SCAN+rVV10": 9.4, "PBEsol": 8.7, "LDA": 9.5}, "what_explains_them_in_r²SCAN+rVV10": {"by_element": {"Ti": {"mean_bond_A": 1.949, "shortest_bond_A": 1.87, "coordination": 5.6, "largest_shift_A": 0.18, "mean_PBEsol_born_charge_along_a_b_c_e": [6.13, 6.13, 6.44]}, "Ta": {"mean_bond_A": 1.981, "shortest_bond_A": 1.927, "coordination": 5.9, "largest_shift_A": 0.12, "mean_PBEsol_born_charge_along_a_b_c_e": [6.59, 6.59, 8.64]}, "In": {"mean_bond_A": 2.137, "shortest_bond_A": 2.13, "coordination": 6.0, "largest_shift_A": 0.01, "mean_PBEsol_born_charge_along_a_b_c_e": [3.65, 3.65, 4.1]}, "O": {"largest_shift_A": 0.16, "mean_PBEsol_born_charge_along_a_b_c_e": [-2.81, -2.81, -3.2]}}, "framework's_bonds": {"ideal": 48, "lost": 0, "new": 0}, "valence_edge": {"over_the_mean_potential_at_the_oxygen_cores_eV": 122.66, "elements'_shares": {"O": 0.99}}, "conduction_edge": {"over_the_mean_potential_at_the_oxygen_cores_eV": 125.29, "elements'_shares": {"Ti": 0.71, "In": 0.12, "Ta": 0.09, "O": 0.08}}}, "changes": {"from": "rutile TiO₂, stress-free", "1000 over the mean static permittivity": {"r²SCAN+rVV10": 6.7, "PBEsol": 8.1, "LDA": 6.8, "methods_agree_on_the_sign": "yes"}, "the permittivity between fields of ±1 MV/cm along the most polarisable axis": {"r²SCAN+rVV10": -207.6, "PBEsol": -325.7, "LDA": -181.9, "methods_agree_on_the_sign": "yes"}, "the gap, in eV": {"r²SCAN+rVV10": 0.43, "PBEsol": 0.36, "LDA": 0.29, "HSE06": 0.46, "dielectric-dependent hybrid": 0.74, "methods_agree_on_the_sign": "yes"}}, "r²SCAN+rVV10_structure": {"cell_A": [[4.766, 4.766, 0.0], [4.64, -4.64, 0.0], [-4.703, -0.063, -6.141]], "fractional_positions": {"Ti": "0.3865 0.8716 0.7431; 0.8566 0.3716 0.7431; 0.0213 0.9966 0.9932; 0.4719 0.4966 0.9932", "Ta": "0.1054 0.6202 0.2403; 0.6349 0.1202 0.2403", "In": "0.2518 0.2520 0.5040; 0.7522 0.7520 0.5040", "O": "0.3850 0.1812 0.7746; 0.3850 0.5934 0.7746; 0.0691 0.7512 0.5024; 0.4336 0.7505 0.5009; 0.1131 0.3158 0.2311; 0.1131 0.9153 0.2311; 0.2001 0.5037 0.0074; 0.8897 0.0934 0.7746; 0.8897 0.6812 0.7746; 0.5673 0.2505 0.5009; 0.9333 0.2512 0.5024; 0.6180 0.4153 0.2311; 0.3073 0.0037 0.0074; 0.6940 0.9985 0.9971; 0.6180 0.8158 0.2311; 0.8031 0.4985 0.9971"}}, "run_times": ["a search with the learned potential PET-MAD, 3 runs (24 atoms): 115 to 120 s each on 16 vCPUs (AMD EPYC, Intel Xeon).", "a search with the learned potential PET-MAD, 3 runs (24 atoms): 144 to 245 s each on 32 vCPUs (AMD EPYC).", "PBEsol relaxation in VASP, 21 runs (24 atoms): 77 to 1,103 s each on 16 vCPUs (AMD EPYC, Intel Xeon).", "PBEsol forces on displaced atoms in VASP, 7 runs (24 atoms): 796 to 1,715 s each on 16 vCPUs (AMD EPYC, Intel Xeon).", "r²SCAN+rVV10 relaxation in VASP, 4 runs (24 atoms): 454 to 1,374 s each on 16 vCPUs (AMD EPYC).", "PBEsol permittivity and Born charges by perturbation theory in VASP, 3 runs (24 atoms): 794 to 4,438 s each on 16 vCPUs (AMD EPYC, Intel Xeon).", "r²SCAN+rVV10 forces on displaced atoms in VASP, 7 runs (24 atoms): 569 to 1,439 s each on 16 vCPUs (AMD EPYC).", "r²SCAN+rVV10 relaxation under constant forces in VASP, 2 runs (24 atoms): 1,445 to 1,767 s each on 16 vCPUs (AMD EPYC).", "r²SCAN+rVV10 levels on a fine mesh in VASP (24 atoms): 628 s on 16 vCPUs (Intel Xeon).", "PBEsol relaxation under constant forces in VASP (24 atoms): 485 s on 16 vCPUs (AMD EPYC).", "PBEsol levels on a fine mesh in VASP, 4 runs (24 atoms): 321 to 485 s each on 16 vCPUs (AMD EPYC, Intel Xeon).", "LDA relaxation in VASP, 3 runs (24 atoms): 123 to 762 s each on 16 vCPUs (AMD EPYC).", "LDA forces on displaced atoms in VASP, 4 runs (24 atoms): 301 to 1,155 s each on 16 vCPUs (AMD EPYC, Intel Xeon).", "LDA permittivity and Born charges by perturbation theory in VASP (24 atoms): 1,655 s on 16 vCPUs (Intel Xeon).", "LDA relaxation under constant forces in VASP (24 atoms): 289 s on 16 vCPUs (Intel Xeon).", "LDA levels on a fine mesh in VASP (24 atoms): 466 s on 16 vCPUs (AMD EPYC).", "HSE06 single point in VASP, 3 runs (24 atoms): 1,280 to 2,955 s each on 32 vCPUs (AMD EPYC, Intel Xeon).", "dielectric-dependent hybrid single point in VASP (24 atoms): 796 s on 32 vCPUs (AMD EPYC)."]}